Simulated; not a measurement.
{"fragment": "SiI2CH3", "formula": "SiCH3I2", "face": "Mo(110)", "about": "Part of a network of reactions for the thermal atomic layer deposition of Mo on itself. The slab was cut from the crystal at rev-vdW-DF2's lattice (a = 3.149 Å), and is 6.7 Å thick, with its lowest 50% of atoms held. In rev-vdW-DF2's tests of this slab with Cl, CO and an adatom, a finer k-mesh than the energies' moved an energy of adsorption by up to 0.03 eV (1.5%), a wider cell (where the site was the same) by 0.02 eV (0.8%), and more held layers by 0.02 eV (0.9%), where the percentages are of those energies' mean size. ", "method": "Plane-wave PAW DFT. rev-vdW-DF2 made the structures and vibrations, from starts that learned potentials proposed, and r²SCAN+rVV10, optB88-vdW and RPBE are single points on those structures. optB88-vdW is close kin to rev-vdW-DF2, so their agreement shows little, and RPBE has no dispersion, so it binds large fragments too weakly. A star marks what is adsorbed. Each fragment is alone in its cell on a clean face, where a film that grows is crowded and rough. Energies are electronic, with no zero-point energy unless they say so. The slab is Mo64, with its lowest 32 atoms held, in a cell of 1.12 nm² by 25 Å, with a dipole correction. Its k-mesh is 2×2 shifted for structures and 3×3 for energies, which are extrapolated from a Gaussian smearing of 0.2 eV. Each energy had a search for lower electronic states. rev-vdW-DF2's also tested for a magnet, and the other methods have spin only where it found one. Free molecules and solids were relaxed in rev-vdW-DF2 too, in cells and meshes of their own, and each method has one cutoff for them and the slab. Atoms count as bonded within 1.22 times the sum of their covalent radii plus 0.1 Å, and hollows of different stacking aren't told apart. Wavenumbers are with the slab held still, so by the reduced mass the stretch of a bond to one of its atoms is too low, by up to about half where that atom is much the lighter.", "search": "The learned potential PET-MAD relaxed 56 starts, which were made by docking it at random sites. It then tried 32 changes to the lowest. Another learned potential relaxed 96 more starts. DFT relaxed 5 of the proposed structures.", "known_errors": ["Against 9 binding energies of H, O and small molecules on Ru, Rh and Ir, derived from measurements, the mean absolute error was 0.33 eV (29% of the mean size) in rev-vdW-DF2, 0.49 (43%) in r²SCAN+rVV10, 0.33 (29%) in optB88-vdW and 0.29 (25%) in RPBE. In rev-vdW-DF2, all of them were too strong. RPBE's error is mostly that of NH₃ and two alkanes, which it binds too weakly or not at all. In rev-vdW-DF2, 7 differences between them of over 0.2 eV (0.61 on average) were 25% off, and 100% had the right sign. So rev-vdW-DF2 missed our pass mark (0.2 eV and 25%, with differences under 50% off and 85% right in sign). Trends between faces are barely tested. No measured case had a halogen, a precursor or a large ligand, or was on Mo or a compound.", "A random 75 early fragments were searched again, about three times as hard and from another seed. In rev-vdW-DF2 that found a state over 0.1 eV lower (3% of a mean formation energy) in 6 of them, by at most 0.8 eV. The larger ones among them had had about 50 to 65 starts on PET-MAD, where later ones have 112."], "first_starts_that_became_something_else_on_PET-MAD": {"SiCH3* + 2 I*": 52}, "formation_energy_eV": {"reaction": "CH4(g) + SiH4(g) + 2 HI(g) → SiI2CH3* + 3.5 H2(g)", "rev-vdW-DF2": -2.82, "r²SCAN+rVV10": -2.89, "optB88-vdW": -2.84, "RPBE": -1.23, "range": "1.66 eV, 68% of their mean size (0.07 eV without RPBE)", "signs": "agree"}, "in_rev-vdW-DF2": {"bonded": "I to 3 Mo (×2)", "bonds_to_the_slab_Å": {"I6–Mo(s)": [2.88, 2.92, 2.98], "I7–Mo(s)": [2.84, 2.9, 3.28]}, "own_bonds_Å": {"C1–H2": 1.11, "C1–H3": 1.1, "C1–H4": 1.1, "C1–Si5": 1.9, "Si5–I6": 2.84, "Si5–I7": 2.81}, "bader_charge_e": -0.53, "bader_charges_e": {"C1": -0.76, "H2": 0.01, "H3": 0.02, "H4": 0.02, "Si5": 0.96, "I6": -0.4, "I7": -0.39}, "work_function_eV": {"clean": 4.84, "with_it": 4.23}, "d_band_centre_of_the_bonded_atoms_when_clean_eV": -0.21, "largest_move_of_a_slab_atom_Å": 0.07, "wavenumbers_cm-1": "30 43 58 63 70 97 103 106 138 153 178 195 612 673 690 1195 1356 1368 2831 2943 2985", "poses_and_their_eV_above_it_on_the_structures_mesh": [["I to 3 Mo (×2)", 0.0], ["I to 3 Mo; I to 2 Mo", 0.04], ["I to 3 Mo (×2)", 0.14]], "structure_Å": "C1 0.00 0.00 3.76; H2 -0.12 0.17 2.67; H3 -0.90 0.39 4.26; H4 0.87 0.59 4.10; Si5 0.24 -1.83 4.23; I6 2.33 -2.37 2.39; I7 -1.71 -2.83 2.48; Mo(s) 3.82 -1.39 0.01; Mo(s) 2.01 -3.99 0.03; Mo(s) 1.03 -1.33 0.00; Mo(s) -3.51 -3.97 -0.02; Mo(s) -0.72 -4.02 0.03; Mo(s) -1.71 -1.37 0.04"}, "run_times": ["a search for a fragment's poses with the learned potential PET-MAD (71 atoms): 166 s on 16 vCPUs (AMD EPYC).", "relaxations with a learned potential, and not DFT (71 atoms): 18 s on one shared H100.", "rev-vdW-DF2 relaxation of a slab, 6 runs (64 to 71 atoms): 29 to 735 s each on 16 vCPUs (AMD EPYC, Intel Xeon).", "rev-vdW-DF2 single point on a slab, with a search for lower electronic states, 4 runs (64 to 71 atoms): 20 to 732 s each on 16 vCPUs (AMD EPYC, Intel Xeon).", "r²SCAN+rVV10 single point on a slab, with a search for lower electronic states, 2 runs (64 to 71 atoms): 166 to 225 s each on 16 vCPUs (AMD EPYC, Intel Xeon).", "optB88-vdW single point on a slab, with a search for lower electronic states, 2 runs (64 to 71 atoms): 41 to 142 s each on 16 vCPUs (AMD EPYC, Intel Xeon).", "RPBE single point on a slab, with a search for lower electronic states, 2 runs (64 to 71 atoms): 45 to 71 s each on 16 vCPUs (AMD EPYC, Intel Xeon).", "rev-vdW-DF2 force constants of an adsorbate by finite differences in the DFT code, 2 runs (71 atoms): 331 to 603 s each on 16 vCPUs (Intel Xeon)."]}